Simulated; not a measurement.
{"formula": "CuAlTeSe", "space_group": "Cc", "property": "point defect", "of": {"defect": "Cu vacancy"}, "method": {"name": "r²SCAN supercell at one k-point, searched from several starting structures in PBEsol, corrected for its size, and set against HSE06's band edges", "program": "VASP 6.6.1, with our DFT code for the band edges and the permittivity, and pydefect 0.10.1 for the correction"}, "notes": ["Charges from +1 to −1 were calculated, in a supercell of 48 atoms whose images lie 10.8 Å apart. There, at one mean-value k-point, away from Γ, VASP relaxed six defect structures with PBEsol, and then, with r²SCAN, the best at each charge that the defect held. A relaxation stops, often at its first step in the second functional, once it is predicted to gain under 4 meV more in the first or 8 meV in the second, and that gain is counted. One that runs out of steps may have up to 50 meV left. The size correction (after Kumagai and Oba) uses a static permittivity of 9.6 to 9.9 by axis.", "The remaining notes are on the crystal's structure and ground state.", "r²SCAN puts Cu's and Ag's filled d levels too high, so such a compound's gap is typically 0.6 to 1.1 eV too narrow, and can close."], "structure": {"cell": {"a": 8.228, "b": 8.225, "c": 7.037, "beta": 124.99}, "sites": [["Cu", "4a", 0, 0.1375, 0], ["Al", "4a", 0.0245, 0.3869, 0.499], ["Te", "4a", 0.1355, 0.1218, 0.7498], ["Se", "4a", 0.1385, 0.3758, 0.2491]], "relaxed_in": "r²SCAN", "starting_structure": "a calculated one from the Open Quantum Materials Database"}, "values": {"host_band_gap_eV": 2.16, "stable_charges": [0, -1], "transition_levels": [{"charges": "0/-1", "above_valence_band_eV": 0.07, "below_conduction_band_eV": 2.09, "kind": "shallow acceptor"}], "formation_energy_with_fermi_level_at_valence_band_top_eV": {"0": 0.74, "-1": 0.81}, "formation_energy_with_fermi_level_in_mid_gap_eV": -0.27, "growth_for_these_energies": {"favours_the_defect": "most", "chemical_potentials_from_elements_at_0_K_eV": {"Cu": -0.14}, "in_equilibrium_with": ["the phases into which the crystal would decompose, in its place", "solid CuAlSe₂ from the Materials Project", "solid CuAlTe₂ from the Materials Project", "solid CuTe from our own calculations", "solid Al₂TeSe₂ (structure by analogy)"]}, "opposite_growth": {"chemical_potentials_from_elements_at_0_K_eV": {"Cu": 0.0}, "in_equilibrium_with": ["the phases into which the crystal would decompose, in its place", "elemental Cu"], "adds_to_formation_energy_eV": 0.14}}, "ground_state": {"method": "r²SCAN", "program": "our DFT code", "energy_above_hull_meV_per_atom": 16, "magnetic_order": "none"}, "notes_on_the_results": {"notes": ["Aligned by the mean electrostatic potential, HSE06's valence-band top lies 0.59 eV below r²SCAN's, and its conduction-band bottom 0.06 eV above r²SCAN's, whose gap is 1.52 eV with the supercell's settings. These values leave out spin–orbit coupling, which narrows the ground state's gap by 0.05 eV. Unless it is said below, a deep level stays put while those edges move, so its depth changes by that edge's shift.", "The level (0/−1) is shallow: no deeper state of its hole was found by a search that began in PBEsol, and a hydrogen-like model with a calculated band mass of 0.47 free-electron masses binds it by roughly 0.068 eV.", "At a charge of −1, its 2 nearest Se (at first 2.44 Å away) move about 0.05 Å inwards, and its 2 nearest Te (at first 2.57 Å away) move about 0.15 Å inwards.", "These energies put the crystal 16 meV per atom above its competing phases of other formulas, which is within the functional's error, so it is taken as level with them, which narrows the chemical potentials' range or fixes them.", "With the Fermi level less than 1.35 eV below the conduction-band bottom its energy is below zero, so it would form until it had pushed the Fermi level back."], "on_the_method": {"known_error": "This sort of defect wasn't checked systematically, but donors' levels deeper than 0.1 eV were 0.4 eV from measured ones on average, and anion vacancies' 0.6 eV; formation energies were 0.5 eV off for Schottky and Frenkel pairs, nearly all in halides, and a like calculation of neutral oxygen vacancies was 0.8 eV off."}}, "run_times": {"this_property": ["Our DFT code, r²SCAN single point (8 atoms, 60 k-points): 10 s on 4 vCPUs (Intel Xeon).", "Our DFT code, HSE06 single point with band energies (8 atoms, 60 k-points, bands at 3 k-points): 89 s on 16 vCPUs (Intel Xeon).", "Our DFT code, r²SCAN single point with band energies (8 atoms, 100 k-points, bands at 4 k-points): 20 s on 4 vCPUs (Intel Xeon).", "Our DFT code, r²SCAN DFPT Γ-point phonons, permittivity and Born charges with their ground state (8 atoms, 75 k-points, 320-point k-mesh for the density and further k-points of its own for the field's response): 83 s on 16 vCPUs (AMD EPYC).", "pydefect, finite-size charge corrections, 5 runs: 2 s each on 4 vCPUs (Intel Xeon), summing to 10 s.", "Its runs, timed or not, include those on the perfect crystal, and any on an element, but not those behind its hull of competing phases."]}}